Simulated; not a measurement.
{"formula": "Mo2C", "space_group": "P-31m", "property": "dilute substitutional solute", "of": {"solute": "Sn"}, "method": {"name": "r²SCAN supercell, relaxed in a fixed cell and corrected for its strain", "program": "dft", "known_error": "In pure non-magnetic metals, plain r²SCAN missed 22 measured heats of solution by 0.13 eV on average and up to 0.5, 32 changes of volume by 0.6 Å³ and up to 3.8, with transition metals' the worst, and 18 bindings with a vacancy by 0.07 eV and up to 0.2, and all three heats at saturation were 0.3 to 0.7 eV too high; no compound was checked."}, "notes": ["One atom of Sn took the place of one of Mo or C in a supercell of 72 atoms that repeats every 9.5 Å, and the atoms were relaxed in the fixed cell. Each of three unlike sites was calculated.", "An element's sites are numbered in the order in which the structure lists them."], "caution": "Some of these results are doubtful; see the notes after them.", "structure": {"cell": {"a": 5.214, "c": 4.756}, "sites": [["Mo", "6k", 0.3333, 0, 0.2485], ["C", "1a", 0, 0, 0], ["C", "2d", "1/3", "2/3", 0.5]], "relaxed_in": "r²SCAN", "starting_structure": "a calculated one from the Open Quantum Materials Database"}, "values": {"replaces": "Mo", "heat_of_solution_from_its_element_eV": 2.86, "chemical_potential_of_the_replaced_atom_for_that_heat_from_its_element_eV": -0.02, "heat_of_solution_at_saturation_eV": 2.86, "change_of_volume_Å3_per_solute_atom": 5.0}, "ground_state": {"method": "r²SCAN", "program": "dft", "energy_above_hull_meV_per_atom": 19, "magnetic_order": "none"}, "notes_on_the_results": {"notes": ["Its heat of solution on Mo is 2.86 eV, counted from grey Sn (space group Fd-3m). That is for the growth of the host that favours the solute most, with a chemical potential, counted from the element at 0 K, of −0.02 eV for Mo, in equilibrium with solid MoC from the Materials Project. The heat would be 5.56 eV on C1 and 6.19 eV on C2, in the growth that favours each. So those differences needn't be site preferences. The Sn prefers the site of Mo to that of C1 by 2.75 eV where the host is grown poorest in Mo, and the site of Mo to that of C1 by 2.68 eV where it is poorest in C. None of the compounds of Sn that were calculated would form first in that growth, so the heat at saturation is the same. The higher the heat at saturation, the less dissolves. r²SCAN puts grey tin about 0.1 eV too low beside the metal, which raises a heat that is counted from it.", "With the Sn on Mo, relaxing moves the nearest atoms: 3 C by 0.15 Å outwards on average. The Sn ends 0.15 Å off the site, and as nearest neighbours has 3 C at 2.28 Å. By the cell's stress and the host's bulk modulus, each atom of Sn would swell the crystal by 5.0 Å³, or 40% of a mean atom's volume. For the fixed cell's strain, 0.02 eV has been taken off its energy there. This state has no moments, and no run started with one on the solute.", "On C1 the Sn would change the volume by +16.2 Å³, ends 1.30 Å off the site, and has 6 Mo at 2.45 to 2.92 Å. On C2 it would change the volume by +20.2 Å³, ends 0.84 Å off the site, and has 8 Mo at 2.51 to 2.89 Å and 2 C at 2.83 Å.", "No site between the atoms was calculated. Each cell was relaxed again after the Sn had been pushed 0.3 Å off its place, so that no symmetry could hold it. That lowered the cell's energy by 1.96 eV for the lone Sn on C1 and 0.89 eV for the lone Sn on C2, and the results above are for those forms. A lower form may still have been missed. Zero-point motion and the entropy of vibrations are left out.", "The remaining notes are on the crystal's structure and ground state.", "The crystal lies 19 meV per atom above another structure of this formula, one from the Materials Project in space group Pbcn."]}, "run_times": {"this_property": ["Choice of a supercell: 2 s on 16 vCPUs (AMD EPYC).", "r²SCAN single point, 2 runs (9 atoms, 1,536 k-points): 3 s each on one H100 GPU.", "r²SCAN single point, 11 runs: from 9 s (9 atoms, 1,536 k-points) to 9.6 min (72 atoms, 192 k-points) on 16 vCPUs, summing to 40 min.", "r²SCAN relaxation in a fixed cell, 11 runs (72 atoms, 3×3×3 k-mesh): from 35 s (5 steps) to 4.0 min (10 steps) on 16 vCPUs (AMD EPYC), summing to 22 min.", "Together these used 17 vCPU-hours and 5 s of an H100.", "Its runs, timed or not, include those on the perfect crystal, but not any shared ones behind its elements' energies and its competing phases."]}}